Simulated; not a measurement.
{"formula": "KCuMoCl6", "space_group": "C2/c", "property": "relaxed structure and formation energy", "method": {"name": "r²SCAN+U+rVV10 (U = 2.7 eV on Mo)", "program": "dft", "known_error": "On oxides and halides with a U in our tests, it missed measured formation enthalpies by 0.03 eV per atom and volumes by 2% on average. Its competing phases and elements may have used any of our builds. Put on one zero, their energies agreed within 0.13 meV per atom in nine of ten, but about one magnetic run in fifty ended in another state."}, "notes": ["A learned potential took the relaxation's first steps, and DFT finished it. No distortion of lower symmetry was looked for, except any that an order of spins or orbitals brings, so the crystal may be unstable against one.", "The hull is built from a list of measured and predicted phases of these elements, in the same method. Most of those were relaxed by a learned potential and then loosely by DFT, which in a few left the potential's cell as it was.", "The energies of the metals with a U, and of O₂, F₂ and Cl₂, each have a shift that is fitted to measured formation enthalpies.", "A label such as Cl1 counts that element's sites, in the structure's order.", "The formation energy is relative to bcc K, fcc Cu, Mo's fitted energy and Cl₂'s fitted energy.", "Our list of phases has no other structure of this formula, so none was compared.", "r²SCAN binds monovalent Cu in halides too weakly against divalent Cu and the metal, by 0.3 to 0.5 eV for each Cu atom in our tests against measurement. So it makes the real CuCl, CuBr and CuI unstable, and halides with less Cu too stable.", "Its gap is called direct or indirect in the zone of the magnetic cell, which is twice as large as the crystal's primitive cell and folds its bands.", "r²SCAN+U+rVV10 can choose the wrong magnetic order, or give one to a crystal that really has none."], "caution": "Some of these results are doubtful; see the notes after them.", "structure": {"cell": {"a": 6.496, "b": 10.641, "c": 13.749, "beta": 92.54}, "sites": [["K", "4a", 0, 0, 0], ["Cu", "4e", 0, 0.319, 0.25], ["Mo", "4e", 0, 0.6554, 0.25], ["Cl", "8f", 0.1322, 0.4765, 0.3516], ["Cl", "8f", 0.1687, 0.1964, 0.8618], ["Cl", "8f", 0.1797, 0.1669, 0.3407]], "relaxed_in": "r²SCAN+U+rVV10 (U = 2.7 eV on Mo)", "before_relaxation": {"source": "a calculated one from the Alexandria database", "space_group": "P-31c", "cell": {"a": 6.458, "c": 13.933}, "sites": [["K", "2b", 0, 0, 0], ["Cu", "2c", "1/3", "2/3", 0.25], ["Mo", "2d", "2/3", "1/3", 0.25], ["Cl", "12i", 0.0106, 0.3733, 0.6515]]}}, "values": {"formation_energy_eV_per_atom": -1.311, "energy_above_hull_meV_per_atom": 31, "band_gap_eV": 0.8, "gap_is_direct": true, "least_direct_gap_eV": 0.8, "density_g_per_cm3": 2.88, "volume_Å3_per_atom": 26.37, "magnetic_order": "antiferromagnetic", "kind_of_order_is_decided_in_this_method": true, "net_moment_μB_per_formula_unit": 0.0, "dimensions_of_bonding": 3, "is_polar": false, "nearest_neighbours_Å": {"Cu–Cl": 2.32, "Mo–Cl": 2.43, "K–Cl": 3.06}, "neighbours": {"K": "6 Cl (2 at 3.06, 2 at 3.08 and 2 at 3.09 Å) [KCl₆ octahedron, angles 78 to 102°]", "Cu": "6 Cl (2 at 2.32, 2 at 2.33 and 2 at 2.70 Å) [CuCl₆ octahedron, uneven bonds, angles 82 to 96°]", "Mo": "6 Cl (2 at 2.43, 2 at 2.48 and 2 at 2.49 Å) [MoCl₆ octahedron, angles 80 to 99°]", "Cl1": "1 Cu at 2.32 Å, 1 Mo at 2.49 Å (Cu–Cl–Mo 96°) and 1 K at 3.08 Å", "Cl2": "1 Mo at 2.43 Å, 1 Cu at 2.70 Å (Mo–Cl–Cu 92°) and 1 K at 3.06 Å", "Cl3": "1 Cu at 2.33 Å, 1 Mo at 2.48 Å (Cu–Cl–Mo 100°) and 1 K at 3.09 Å"}, "shortest_distances_of_other_pairs_Å": {"Cu–Mo": 3.58}, "lowest_mixture_of_other_formulas": [{"formula": "K3MoCl6", "space_group": "P2_1/c", "share_of_atoms": 0.37, "formation_energy_eV_per_atom": -1.921, "structure_is_from": "the Materials Project"}, {"formula": "CuCl2", "space_group": "C2/m", "share_of_atoms": 0.333, "formation_energy_eV_per_atom": -0.73, "structure_is_from": "the Materials Project"}, {"formula": "MoCl3", "space_group": "C2/m", "share_of_atoms": 0.296, "formation_energy_eV_per_atom": -1.308, "structure_is_from": "the Materials Project"}], "energy_above_that_mixture_meV_per_atom": 31}, "notes_on_the_results": {"notes": ["The crystal's relaxation began in space group P-31c with 18 atoms in the primitive cell, and didn't keep that symmetry.", "Through its 6 Cl, Cu shares edges with 3 Mo. Through its 6 Cl, Mo shares edges with 3 Cu. That count leaves out K.", "Occupations of the d shells' natural orbitals, out of 1 for each spin, with U = 2.7 eV on Mo: Mo, majority 0.99, 0.98, 0.97, 0.36, 0.35 and minority 0.29, 0.28, 0.11, 0.09 × 2.", "The gap in r²SCAN+U+rVV10 may be too narrow, but a U on Mo or W can also open a gap in a crystal that is really a metal."]}, "run_times": {"relaxation_and_ground_state": ["The learned potential PET-MAD, first guess at the structure, which DFT may not use (18 atoms): 13 s on 4 vCPUs (AMD EPYC).", "r²SCAN+U+rVV10 single point (18 atoms, 32 k-points, spin-polarised): 2.4 min on 4 vCPUs (Intel Xeon).", "r²SCAN+U+rVV10 search for the lowest filling of the orbitals (18 atoms, 12 k-points, spin-polarised, light settings): 48 s on 4 vCPUs (Intel Xeon).", "r²SCAN+U+rVV10 single point, 6 runs (18 atoms): from 20 s (75 k-points, light settings) to 1.8 min (32 k-points, spin-polarised) on 4 vCPUs (Intel Xeon), summing to 6.1 min.", "r²SCAN+U+rVV10 single point, 20 runs (spin-polarised): from 8 s (18 atoms, 75 k-points, light settings) to 2.3 min (36 atoms, 54 k-points) on 16 vCPUs, summing to 14 min.", "r²SCAN+U+rVV10 relaxation, 4 runs (spin-polarised): from 16 s (18 atoms, 108 k-points, 2 steps) to 1.9 min (36 atoms, 24 k-points, 8 steps) on 16 vCPUs (Intel Xeon), summing to 4.3 min.", "r²SCAN+U+rVV10 single point with band energies, 3 runs (36 atoms, 54 k-points, spin-polarised): from 1.8 min (bands at 11 k-points) to 3.2 min (bands at 64 k-points) on 16 vCPUs (Intel Xeon), summing to 7.2 min.", "Together these used 7.5 vCPU-hours."]}}